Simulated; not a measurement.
{"formula": "YScGa3", "space_group": "Cmcm", "property": "electric field gradients and quadrupole couplings", "method": {"name": "r²SCAN", "program": "dft", "known_error": "In our tests on 74 crystals, 83 quadrupole couplings of various elements lay typically 10% from the measured ones, and within 25% four times in five, though small ones can be far off."}, "notes": ["The gradients are for atoms at rest. Vzz is the tensor's principal value of largest size. A coupling is the size of eQVzz/h, for the isotope's tabulated quadrupole moment Q (Stone, IAEA, INDC(NDS)-0833, 2021). A site's number counts its element's sites in the structure's order."], "caution": "Some of these results are doubtful; see the notes after them.", "structure": {"cell": {"a": 4.095, "b": 24.721, "c": 4.06}, "sites": [["Y", "4c", 0, 0.0753, 0.25], ["Sc", "4c", 0, 0.7958, 0.25], ["Ga", "4c", 0, 0.3767, 0.25], ["Ga", "4c", 0, 0.4749, 0.25], ["Ga", "4c", 0, 0.6814, 0.25]], "relaxed_in": "r²SCAN", "starting_structure": "a calculated one from the Alexandria database"}, "values": {"sites": {"Y": {"Vzz_1e21_V_per_m2": -1.99, "asymmetry": 0.51}, "Sc": {"Vzz_1e21_V_per_m2": -1.27, "asymmetry": 0.12, "isotope": "45Sc", "quadrupole_coupling_size_MHz": 6.78, "highest_NQR_line_MHz": 1.45}, "Ga1": {"Vzz_1e21_V_per_m2": -2.27, "asymmetry": 0.36, "Vzz_axis": "along a", "isotope": "69Ga", "quadrupole_coupling_size_MHz": 9.39, "highest_NQR_line_MHz": 4.8}, "Ga2": {"Vzz_1e21_V_per_m2": 2.25, "asymmetry": 0.91, "Vzz_axis": "along a", "isotope": "69Ga", "quadrupole_coupling_size_MHz": 9.32, "highest_NQR_line_MHz": 5.27}, "Ga3": {"Vzz_1e21_V_per_m2": 0.65, "asymmetry": 0.05, "Vzz_axis": "along c", "isotope": "69Ga", "quadrupole_coupling_size_MHz": 2.67, "highest_NQR_line_MHz": 1.33}}}, "ground_state": {"method": "r²SCAN", "program": "dft", "energy_above_hull_meV_per_atom": 9, "magnetic_order": "none"}, "notes_on_the_results": {"notes": ["By Löwdin's projections, Ga1's p orbital along the axis of Vzz holds 0.95 electrons, and the two across it 0.79 each on average; Ga2's p orbital along the axis of Vzz holds 0.86 electrons, and the two across it 0.80 each on average; Ga3's p orbital along the axis of Vzz holds 0.80 electrons, and the two across it 0.94 each on average. These counts move charge from anions to cations, so they compare only between sites with like neighbours, and to about 0.03 electron. In our tests an imbalance of under 0.2 electron followed the gradient poorly.", "At Y and Sc, a coarser mesh of k-points may change the gradient by up to a quarter, or by 0.04 × 10²¹ V/m² where it is small.", "Where the asymmetry is near 1, Vzz's sign and axis say little."]}, "run_times": {"this_property": ["r²SCAN single point with electric field gradients, 2 runs (10 atoms): 20 s (960 k-points) and 43 s (1,920 k-points) on 16 vCPUs (AMD EPYC).", "r²SCAN single point (10 atoms, 432 k-points): 57 s on 4 vCPUs (AMD EPYC).", "Together these used 21 vCPU-minutes."]}}